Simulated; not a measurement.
{"formula": "Sc6Rh2O", "space_group": "P2_1/c", "property": "magnetic ground state among collinear orders", "method": {"name": "r²SCAN", "program": "dft", "known_error": "On metals with no moment on V to Ni or in an f shell in our tests, it told rightly whether a magnet has a net moment or is an antiferromagnet in 4 of 7, gave moments to 7 of 18 that have no magnetic order, and made weak magnets' moments several times too large. Its competing phases and elements may have used any of our builds. Put on one zero, their energies agreed within 0.13 meV per atom in nine of ten, but about one magnetic run in fifty ended in another state."}, "notes": ["The moments are spins alone, and a site's is that within a sphere whose radius is about 0.4 of its atom's shortest bond.", "A label such as Sc1 counts that element's sites, in the structure's order."], "caution": "Some of these results are doubtful; see the notes after them.", "values": {"magnetic_order": "ferromagnetic", "kind_of_order_is_decided_in_this_method": false, "net_moment_μB_per_formula_unit": 0.89, "magnetisation_T": 0.063, "site_moments_μB": {"Sc1": 0.06, "Sc2": 0.07, "Sc3": 0.04, "Rh": 0.04}, "spin_polarisation_at_fermi_level_percent": -9, "list_of_orders": [{"order": "parallel spins", "energy_meV_per_magnetic_atom": 0}, {"order": "no moments", "energy_meV_per_magnetic_atom": 1.1}]}, "structure": {"cell": {"a": 5.933, "b": 8.307, "c": 8.037, "beta": 123.65}, "sites": [["Sc", "4e", 0.1832, 0.0397, 0.3305], ["Sc", "4e", 0.215, 0.7407, 0.5654], ["Sc", "4e", 0.3432, 0.1283, 0.03], ["Rh", "4e", 0.2664, 0.078, 0.6826], ["O", "2a", 0, 0, 0]], "relaxed_in": "r²SCAN", "starting_structure": "a calculated one from the Alexandria database"}, "ground_state": {"method": "r²SCAN", "program": "dft", "energy_above_hull_meV_per_atom": 33}, "notes_on_the_results": {"notes": ["By their coarse meshes of k-points, the list's energies can be several meV off.", "The polarisation is averaged over about 0.1 eV, and is negative since it favours the minority spin.", "The magnetic order is undecided, since the lowest states are too close to rank with confidence. One of them has no moments, and the values are for another. The pairs that O bridges at over 140° are Sc–O–Sc at 4.38 Å (180°) and 4.54 Å (180°). DFT often gives a metal weak moments that the real one lacks, so this one's may not be real.", "No state is clearly lower than this one, of those found from nine collinear starts. The list's distances and energies, per Sc or Rh atom, are from rougher runs with fewer k-points, on the structure relaxed from parallel spins. With the two compared states relaxed and with the full k-points, the best other state lies 0.8 meV per Sc or Rh atom higher. One rougher run, whose opposed spins are slight within the atomic spheres, ended 0.6 meV per Sc or Rh atom above parallel spins, and isn't counted among the other states."]}}